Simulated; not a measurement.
{"material": "amorphous Co₇₃B₁₆Hf₆Si₅", "nominal_atomic_percent": {"B": 16.0, "Co": 73.0, "Hf": 6.0, "Si": 5.0}, "how_its_cells_were_made": "The learned potential PET-OMat-S 1.0 cooled 4 melts of about 100 atoms (starting temperature 2500 to 2800 K) at 69 to 76 K/ps, with its pressure corrected to DFT's, to 45% of their starting temperature, and then to 300 K in a few ps. VASP, in r²SCAN at one k-point, with collinear spin from a ferromagnetic start, then relaxed each glass's atoms and volume at 0 K. So fast a quench leaves more disorder than a real glass has, and the composition may really crystallise or unmix.", "cell": "Number 1 of 4. One cell's values scatter about the glass's.", "atoms_in_the_cell": {"B": 16, "Co": 72, "Hf": 6, "Si": 5}, "structure": {"method": "A learned potential's quench, relaxed in r²SCAN by VASP.", "cubic_cell_side_angstrom": 10.154, "positions_angstrom": {"B": [[4.78, 6.43, 7.07], [6.01, 4.8, 9.31], [9.32, 5.39, 8.31], [7.43, 0.02, 9.98], [9.33, 7.01, 9.44], [7.62, 1.34, 3.44], [6.41, 7.99, 4.86], [2.74, 7.25, 1.75], [5.85, 5.3, 2.38], [9.78, 10.1, 5.47], [4.99, 3.64, 5.7], [4.76, 10.08, 7.53], [2.5, 8.61, 5.98], [2.31, 4.66, 7.67], [0.07, 1.72, 5.07], [4.69, 7.44, 4.1]], "Co": [[3.97, 5.38, 8.75], [3.86, 1.42, 9.19], [9.54, 5.64, 2.44], [6.77, 7.24, 6.83], [5.49, 1.85, 6.54], [5.11, 9.43, 3.88], [8.52, 9.72, 7.53], [7.4, 9.56, 3.65], [8.15, 7.14, 0.99], [1.04, 0.34, 8.98], [8.4, 7.4, 3.47], [4.94, 8.01, 8.28], [9.31, 5.96, 4.94], [9.7, 0.53, 3.53], [2.95, 9.38, 7.84], [0.59, 5.24, 6.84], [8.13, 1.14, 5.36], [1.18, 7.0, 5.49], [6.43, 0.58, 8.34], [8.47, 8.52, 5.53], [4.44, 8.0, 5.93], [4.16, 8.64, 1.93], [8.03, 5.22, 6.63], [6.45, 1.85, 0.21], [1.67, 0.36, 5.18], [6.8, 2.89, 2.44], [9.4, 5.14, 0.13], [5.06, 9.61, 9.95], [9.24, 7.26, 7.39], [9.32, 3.4, 6.0], [5.06, 3.91, 3.69], [6.72, 9.06, 1.35], [7.44, 5.15, 3.49], [9.3, 9.15, 9.99], [7.82, 3.81, 8.8], [5.77, 5.95, 5.01], [6.24, 7.3, 2.87], [5.51, 2.99, 8.65], [7.01, 3.49, 5.19], [2.69, 5.47, 0.84], [10.14, 1.23, 7.01], [7.2, 8.39, 9.0], [1.53, 6.39, 3.1], [0.92, 8.14, 8.85], [2.73, 4.08, 2.97], [2.81, 2.14, 1.4], [0.6, 7.04, 0.87], [5.05, 0.94, 1.93], [6.34, 9.64, 6.17], [7.15, 4.83, 0.91], [3.63, 3.28, 7.22], [0.91, 4.59, 4.4], [0.67, 8.94, 6.75], [7.48, 6.13, 8.92], [1.51, 2.99, 5.92], [3.53, 2.41, 4.78], [4.08, 6.11, 2.82], [2.98, 7.75, 9.92], [2.66, 3.48, 9.52], [3.94, 0.21, 5.64], [2.66, 6.98, 7.46], [2.93, 0.38, 3.06], [1.44, 2.22, 3.51], [5.76, 1.5, 4.24], [5.81, 4.78, 7.18], [0.34, 8.5, 4.08], [0.97, 3.87, 1.31], [1.32, 5.74, 9.11], [8.78, 1.31, 9.26], [2.84, 8.23, 4.01], [1.51, 8.91, 1.96], [8.15, 0.88, 1.6]], "Hf": [[0.48, 1.2, 1.17], [4.68, 3.74, 0.98], [0.33, 3.2, 8.62], [3.26, 5.39, 5.37], [9.18, 3.19, 3.37], [5.37, 6.8, 0.45]], "Si": [[9.27, 8.95, 2.06], [7.79, 2.14, 7.35], [2.89, 10.04, 0.46], [2.36, 1.38, 7.33], [8.62, 3.02, 0.67]]}}, "density": {"method": "The volume that VASP's r²SCAN gave after the learned potential's quench.", "known_error": "Against 31 measured amorphous metals it was 3% high on average, and its root-mean-square error in a change was 9%.", "g_per_cm3": 8.93}}